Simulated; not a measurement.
{"formula": "Cu8SiSe6", "space_group": "Pmn2_1", "property": "point defect", "of": {"defect": "P on Si's site"}, "method": {"name": "HSE06 supercell at one k-point, with the atoms held where r²SCAN left them after a search in PBEsol, and corrected for its size", "program": "VASP 6.6.1, with our DFT code for the band gap and the permittivities, our DFT code for the step to the valence-band top, and pydefect 0.10.1 for the correction", "known_error": "Twenty donors' levels were 0.13 eV from measured ones on average, but the eight deeper than 0.1 eV were 0.3 off and the worst 1.2. Any check of this hybrid's levels against measurement, here or in the notes, used r²SCAN's step from the supercell's highest filled level to the valence-band top. None was repeated with the hybrid's own step, which is used here. That step is calculated in our DFT code, and is taken to be the same in VASP."}, "notes": ["Only the nearest neighbours are listed, so longer bonds may be left out.", "The remaining notes are on the crystal's structure and ground state.", "r²SCAN puts Cu's and Ag's filled d levels too high, so such a compound's gap is typically 0.6 to 1.1 eV too narrow, and can close."], "caution": "Some of these results are doubtful; see the notes after them.", "structure": {"cell": {"a": 7.23, "b": 7.201, "c": 10.213}, "sites": [["Cu", "2a", 0, 0.0866, 0], ["Cu", "2a", 0, 0.2516, 0.442], ["Cu", "4b", 0.2176, 0.601, 0.8134], ["Cu", "4b", 0.1886, 0.6492, 0.1274], ["Cu", "4b", 0.1868, 0.0032, 0.2069], ["Si", "2a", 0, 0.7547, 0.4762], ["Se", "2a", 0, 0.2838, 0.207], ["Se", "2a", 0, 0.5035, 0.6096], ["Se", "2a", 0, 0.7589, 0.9555], ["Se", "2a", 0, 1.0077, 0.6029], ["Se", "4b", 0.2396, 0.2519, 0.8557]], "relaxed_in": "r²SCAN", "starting_structure": "a measured one from the Crystallography Open Database"}, "values": {"host_band_gap_eV": 1.29, "stable_charges": [1, -1], "transition_levels": [{"charges": "+1/-1", "above_valence_band_eV": 1.13, "below_conduction_band_eV": 0.16}]}, "ground_state": {"method": "r²SCAN", "program": "our DFT code", "energy_above_hull_meV_per_atom": 74, "magnetic_order": "none"}, "notes_on_the_results": {"notes": ["By its imaginary polar vibration the perfect crystal would distort at 0 K, and these numbers are for the undistorted form.", "Charges from +1 to −1 were calculated, in a supercell of 60 atoms whose images lie 10.2 Å apart. There, at one mean-value k-point, away from Γ, VASP relaxed twelve defect structures with PBEsol, and then, with r²SCAN, the best at each charge that the defect held. A relaxation stops, often at its first step in the second functional, once it is predicted to gain under 4 meV more in the first or 8 meV in the second, and that gain is counted. One that runs out of steps may have up to 50 meV left. The size correction (after Kumagai and Oba) uses a static permittivity taken as 16.4 to 18.5 by axis. In our DFT code's perturbation theory with r²SCAN a polar vibration is imaginary, at 25i cm⁻¹, so the crystal has no static permittivity of its own, and that vibration is taken as real and very soft.", "VASP then ran HSE06 on three of the defect's structures and on the perfect cell, with the atoms held. Those are the states that were stable in r²SCAN or might become so, and the hybrid hasn't tested any other charge. The valence-band top is the perfect cell's highest level, moved by HSE06's own step from its k-point to the true top, and the gap of 1.3 eV is HSE06's by our DFT code. The step from the perfect cell's highest filled level to the valence-band top is 0.28 eV, by two HSE06 runs in our DFT code on r²SCAN's structures: the perfect supercell at its one k-point, and the crystal's own cell on a k-mesh. Having only one k-point shifts that level, usually downwards through the exact exchange, and counting the step from it cancels that error.", "As the Fermi level rises through the gap, the defect's charge goes from +1 to −1. (+1/−1) lies 1.13 eV above the valence-band top and 0.16 eV below the conduction-band bottom. It takes more than one electron at once (negative U), and there the charge 0 lies 0.13 eV higher.", "Counting from the valence-band top, the study from r²SCAN's energies, in the same gap, has (+1/−1) at 0.96 eV.", "At a charge of +1, it has 4 Se at 2.22 Å, where Si had 4 Se at 2.23 to 2.26 Å. At a charge of −1, it has 3 Se at 2.29 Å and 1 Cu at 2.44 Å, where Si had 4 Se at 2.23 to 2.26 Å (of which 1 Se is now 3.53 Å away), and lies 1.4 Å off the site, and 3 Cu atoms have moved 1.0 to 1.2 Å towards the defect's site."]}, "run_times": {"this_property": ["Our DFT code, r²SCAN single point (30 atoms, 24 k-points): 47 s on 4 vCPUs (AMD EPYC).", "Our DFT code, HSE06 single point with band energies (30 atoms, 36 k-points, bands at 2 k-points): 11 min on 32 vCPUs (AMD EPYC).", "Our DFT code, r²SCAN single point with band energies (30 atoms, 32 k-points, bands at 4 k-points): 61 s on 4 vCPUs (AMD EPYC).", "Our DFT code, r²SCAN DFPT Γ-point phonons, permittivity and Born charges with their ground state (30 atoms, 72 k-points, further k-points of its own for the field's response): 12 min on 16 vCPUs (AMD EPYC).", "Our DFT code, r²SCAN DFPT Γ-point phonons with their ground state (30 atoms, 280 k-points): 26 min on 16 vCPUs (AMD EPYC).", "pydefect, finite-size charge corrections, 13 runs: 2 to 3 s each on 4 vCPUs, summing to 27 s.", "Our DFT code, HSE06 single point of the perfect supercell for the step to the valence-band top (60 atoms, 1 k-point): 29 s on 16 vCPUs (Intel Xeon).", "Our DFT code, HSE06 single point with band edges for the step to the valence-band top (30 atoms, 48 k-points): 2.2 min on 16 vCPUs (Intel Xeon).", "Its runs, timed or not, include those on the perfect crystal, and the semilocal search for the defect's structures."]}}